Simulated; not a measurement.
{"formula": "MgTi2O4", "space_group": "I4_1/a", "property": "Raman spectrum", "method": {"name": "harmonic modes at Γ, from force constants by displacements in r²SCAN+U", "program": "The DFT code, with our own scripts for the modes and their symmetries", "known_error": "In our tests on 11 magnets with a gap, ten of them with a U, half of 62 measured Raman lines were met within 1.2%, and nine in ten within 3.8%."}, "notes": ["Only a few kinds of bond are examined in naming a mode's motion, so it may also stretch others.", "The magnetic order has less symmetry than the atoms, and the modes are averaged over its domains, so any splitting that it causes is left out.", "Scattering by magnons is left out.", "The remaining notes are on the crystal's structure and ground state.", "r²SCAN+U can choose the wrong magnetic order, or give one to a crystal that really has none.", "A U can give moments to a compound with one d electron that really has none, as it does the metal SrVO₃, and VO₂, whose ions really pair.", "With a U, an order of the d orbitals can distort a crystal far more than it really does."], "values": {"lines_allowed_by_symmetry": 11, "strongest_line_cm-1": null, "strongest_line_percent_of_area": null, "strongest_line_efficiency_1e-9_per_cm_per_sr": null, "total_efficiency_1e-9_per_cm_per_sr": null, "lines": [{"frequency_cm-1": 285, "symmetry": "Bg", "kinetic_energy_and_motion": "Mg 73%, O 27%"}, {"frequency_cm-1": 298, "symmetry": "Eg", "kinetic_energy_and_motion": "Mg 74%, O 26%"}, {"frequency_cm-1": 371, "symmetry": "Ag", "kinetic_energy_and_motion": "O 100%; stretches Ti–O"}, {"frequency_cm-1": 379, "symmetry": "Eg", "kinetic_energy_and_motion": "O 96%; stretches Ti–O"}, {"frequency_cm-1": 384, "symmetry": "Bg", "kinetic_energy_and_motion": "O 100%; stretches Ti–O"}, {"frequency_cm-1": 391, "symmetry": "Ag", "kinetic_energy_and_motion": "O 100%; stretches Ti–O"}, {"frequency_cm-1": 477, "symmetry": "Bg", "kinetic_energy_and_motion": "O 78%, Mg 22%"}, {"frequency_cm-1": 507, "symmetry": "Eg", "kinetic_energy_and_motion": "O 82%, Mg 18%; stretches Mg–O and Ti–O"}, {"frequency_cm-1": 566, "symmetry": "Eg", "kinetic_energy_and_motion": "O 96%"}, {"frequency_cm-1": 572, "symmetry": "Bg", "kinetic_energy_and_motion": "O 94%"}, {"frequency_cm-1": 633, "symmetry": "Ag", "kinetic_energy_and_motion": "O 100%"}], "optical_modes_by_where_symmetry_allows_them": {"Raman": "3Ag + 4Bg + 4Eg", "infrared": "6Au + 6Eu", "neither Raman nor infrared": "6Bu"}}, "structure": {"origin_choice": 2, "cell": {"a": 6.039, "c": 8.625}, "sites": [["Mg", "4a", 0, 0.25, 0.125], ["Ti", "8d", 0, 0, 0.5], ["O", "16f", 0.0117, 0.0211, 0.7442]], "relaxed_in": "r²SCAN+U (U = 1.4 eV on Ti)", "starting_structure": "a calculated one from the Materials Project"}, "ground_state": {"method": "r²SCAN+U", "program": "dft", "energy_above_hull_meV_per_atom": 0, "magnetic_order": "antiferromagnetic"}, "notes_on_the_results": {"notes": ["The lines' areas aren't calculated. The DFT code gives a magnet's only in a GGA, and in PBEsol without a U this one has no gap, or almost none.", "A separate calculation of its harmonic spectrum, by frozen waves, found no imaginary mode at its own wavevectors.", "The remaining notes are on the crystal's structure and ground state.", "The crystal's relaxation began in space group Fd-3m with 14 atoms in the primitive cell, and didn't keep that symmetry."]}, "run_times": {"this_property": ["r²SCAN+U finite-difference Γ-point phonons with their ground state (28 atoms, 72 k-points, spin-polarised): 4.6 h on 16 vCPUs (Intel Xeon).", "PBEsol single point (28 atoms, 36 k-points, spin-polarised): 11 s on 16 vCPUs (AMD EPYC).", "Together these used 74 vCPU-hours."]}}